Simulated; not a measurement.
{"material": "amorphous Al₀.₈Er₀.₂O₁.₅ on Si", "family": "amorphous insulators on silicon, germanium and other cubic channels", "design": {"channel": "Si", "host": "Al", "guest": "Er", "share": 0.2, "nitrogen": 0}, "what": "one periodic stack of amorphous Al₀.₈Er₀.₂O₁.₅ and Si(001), with two interfaces", "formula": "Al40Er10O91Si88", "method": "A stack is periodic, with two abrupt interfaces on Si(001), and has no native oxide, interlayer, hydrogen or fixed charge. The insulator has just enough extra anions to take the electrons of the faces' cut bonds. The insulator was melted and quenched between the faces by the learned potential PET-MAD, with every mass set to 25 u, under restraints that keep the channel whole, its back bonds free of anions, the anions apart and the film unpolarised. Then r²SCAN relaxed it for up to about eight steps at one k-point, with the channel's inner planes held, and lined up the two sides by the potentials at their atoms. The insulator's edges are medians over 6 cells of the glass alone, which PET-MAD quenched and r²SCAN relaxed. They are from PBE0 with 1/ε∞ of exact exchange, in one snapshot of PET-MAD's zero-point and 300 K vibrations. The channel's edges are HSE06's at r²SCAN's lattice, with the valence edge raised as spin–orbit coupling raises r²SCAN's. The code is our DFT code, but for the channel's lattice and spin–orbit shift and the glass's ε∞, which are VASP's.", "check_against_measurements": {"summary": "This method failed its check, against internal photoemission from one group on 12 channels and photoemission from seven groups on silicon. Between channels, a change in the insulator's conduction edge over the channel's valence edge was 0.68 eV off (root mean square), where 0.5 was allowed and predicting no change gives 0.70. A change of insulator was 0.69 eV off for electrons, against 0.64, and 0.87 for holes, against 0.92. Without silica, both were about twice as far off as predicting no change. Against internal photoemission, the conduction edges of insulators other than silica lay 0.5 eV too low on silicon, on average, and 0.5 eV too high on germanium. Barriers for holes were 0.7 eV too high on average, and Al₂O₃'s and HfO₂'s on silicon 0.9 to 2.3 eV too high. Nine of the alloy channels weren't compared, SiGe among them. The channel's gap, which the barrier for electrons subtracts, is unchecked, as are the density, the permittivity and the bonds.", "properties": {}}, "known_limit": "Where our DFT code holds a lanthanide's 4f shell in the core, it uses pslibrary's PAW files with an added f projector. That projector was set by agreement with VASP, so a repeat in VASP isn't wholly independent.", "caveats": ["The potential feels no long-range field, and it sets where the ions near the interface end up, and so the interface's dipole. Melting eight pairs again in r²SCAN moved their mean barriers by up to 0.7 eV, and the standard errors leave that out.", "A stack has a gap if r²SCAN gives it over 0.3 eV at its one k-point. The others are averaged in, and the mean is unsound if they are the majority.", "The learned potential treated Er as Y. DFT has Er with its 4f shell in the core, so the edges leave out any 4f levels.", "By our own rule, a cell is partly crystallised if its cations' strongest Bragg peak is over half a perfect crystal's. Glassy ones have 0.15 to 0.4 of it, and some lie between.", "The hybrid's gaps of these glasses can miss those of real films by about 2 eV either way. Silica's is 9.9 eV against a measured 8.9 (Afanas'ev and Stesmans, 2000)."], "why_null": "On silicon, melts by this potential put the conduction edges of Al₂O₃, AlN and ZrO₂ 0.9 to 1.7 eV below those from internal photoemission, so such melts' barriers are left null where the cations are mostly Al or mostly Zr.", "against_photoemission": "This very pair wasn't compared. In the check's Al₂O₃ on Si, the insulator's conduction edge over the channel's valence edge is 1.37 eV below the median of 4 series of measurements (whose values span 0.6 eV), and the barrier for holes is 1.87 eV above the median of 6 series of measurements (whose values span 1.0 eV). This design may miss by another amount.", "this_stack": {"electron_barrier_ev": null, "hole_barrier_ev": null, "r2scan_gap_at_one_k_point_ev": 0.87}, "mean_of_all_stacks": {"electron_barrier_ev": null, "hole_barrier_ev": null, "percent_with_a_gap": 100.0}, "partly_crystallised": false, "strongest_bragg_peak_of_the_cations": 0.202, "mean_atom_of_the_channel_faces": {"bonds_to_insulator_anions": 1.938, "bonds_to_insulator_cations": 0.0, "bonds_along_the_face": 0.0, "share_with_under_four_bonds": 0.062}, "largest_force_left_ev_angstrom": 0.056, "quench_ps": 13.8, "structure_from_learned_potential": {"lattice_angstrom": [[10.88, 0.0, 0.0], [0.0, 10.88, 0.0], [0.0, 0.0, 30.615]], "sites_fractional": [["Si", 0.0199, 0.0076, 0.4382], ["Si", 0.2299, 0.2048, 0.446], ["Si", 0.0367, 0.5343, 0.4496], ["Si", 0.2434, 0.7422, 0.4393], ["Si", 0.5328, 0.0193, 0.4443], ["Si", 0.7479, 0.2329, 0.4436], ["Si", 0.5145, 0.5168, 0.4452], ["Si", 0.7323, 0.7182, 0.4482], ["Si", 0.1309, 0.3723, 0.4068], ["Si", 0.3801, 0.1174, 0.4007], ["Si", 0.1298, 0.8729, 0.3947], ["Si", 0.3792, 0.6227, 0.3983], ["Si", 0.6284, 0.3747, 0.4024], ["Si", 0.8813, 0.1253, 0.3974], ["Si", 0.6325, 0.8682, 0.4025], ["Si", 0.8803, 0.6211, 0.4034], ["Si", 0.0045, 0.2568, 0.3565], ["Si", 0.2548, 0.0004, 0.3537], ["Si", 0.9964, 0.7482, 0.3552], ["Si", 0.2503, 0.4952, 0.357], ["Si", 0.5004, 0.2517, 0.3569], ["Si", 0.7515, 0.9976, 0.3559], ["Si", 0.5023, 0.7522, 0.3557], ["Si", 0.753, 0.4992, 0.357], ["Si", 0.125, 0.125, 0.3109], ["Si", 0.375, 0.375, 0.3109], ["Si", 0.125, 0.625, 0.3109], ["Si", 0.375, 0.875, 0.3109], ["Si", 0.625, 0.125, 0.3109], ["Si", 0.875, 0.375, 0.3109], ["Si", 0.625, 0.625, 0.3109], ["Si", 0.875, 0.875, 0.3109], ["Si", 0.0, 0.0, 0.2665], ["Si", 0.25, 0.25, 0.2665], ["Si", 0.0, 0.5, 0.2665], ["Si", 0.25, 0.75, 0.2665], ["Si", 0.5, 0.0, 0.2665], ["Si", 0.75, 0.25, 0.2665], ["Si", 0.5, 0.5, 0.2665], ["Si", 0.75, 0.75, 0.2665], ["Si", 0.125, 0.375, 0.2221], ["Si", 0.375, 0.125, 0.2221], ["Si", 0.125, 0.875, 0.2221], ["Si", 0.375, 0.625, 0.2221], ["Si", 0.625, 0.375, 0.2221], ["Si", 0.875, 0.125, 0.2221], ["Si", 0.625, 0.875, 0.2221], ["Si", 0.875, 0.625, 0.2221], ["Si", 0.0, 0.25, 0.1777], ["Si", 0.25, 0.0, 0.1777], ["Si", 0.0, 0.75, 0.1777], ["Si", 0.25, 0.5, 0.1777], ["Si", 0.5, 0.25, 0.1777], ["Si", 0.75, 0.0, 0.1777], ["Si", 0.5, 0.75, 0.1777], ["Si", 0.75, 0.5, 0.1777], ["Si", 0.125, 0.125, 0.1333], ["Si", 0.375, 0.375, 0.1333], ["Si", 0.125, 0.625, 0.1333], ["Si", 0.375, 0.875, 0.1333], ["Si", 0.625, 0.125, 0.1333], ["Si", 0.875, 0.375, 0.1333], ["Si", 0.625, 0.625, 0.1333], ["Si", 0.875, 0.875, 0.1333], ["Si", 0.994, 0.005, 0.0892], ["Si", 0.2439, 0.2569, 0.09], ["Si", 0.9915, 0.5111, 0.0886], ["Si", 0.253, 0.7473, 0.0887], ["Si", 0.5039, 0.9961, 0.0903], ["Si", 0.7439, 0.2546, 0.0898], ["Si", 0.498, 0.5026, 0.0864], ["Si", 0.7495, 0.7513, 0.0857], ["Si", 0.12, 0.387, 0.0474], ["Si", 0.3791, 0.1327, 0.0509], ["Si", 0.1157, 0.8718, 0.0477], ["Si", 0.3738, 0.6262, 0.0399], ["Si", 0.624, 0.3769, 0.0421], ["Si", 0.8645, 0.1283, 0.0461], ["Si", 0.6265, 0.8805, 0.0415], ["Si", 0.872, 0.6318, 0.0371], ["Si", 0.9753, 0.2755, 0.0083], ["Si", 0.2762, 0.9762, 0.0182], ["Si", 0.027, 0.7424, 0.9946], ["Si", 0.2206, 0.5204, 0.9979], ["Si", 0.5134, 0.227, 0.002], ["Si", 0.7285, 0.0289, 0.9966], ["Si", 0.4769, 0.7815, 0.9984], ["Si", 0.7667, 0.4764, 0.9943], ["O", 0.6166, 0.1272, 0.9868], ["Al", 0.4741, 0.1924, 0.5993], ["O", 0.8779, 0.1978, 0.9011], ["Er", 0.1666, 0.8906, 0.5935], ["O", 0.8239, 0.9545, 0.5497], ["O", 0.7947, 0.7376, 0.6218], ["Al", 0.5479, 0.9401, 0.6562], ["Al", 0.5912, 0.2641, 0.6882], ["O", 0.9095, 0.8022, 0.7045], ["O", 0.5257, 0.7498, 0.9506], ["O", 0.7074, 0.5123, 0.9484], ["O", 0.5477, 0.0582, 0.6176], ["O", 0.4803, 0.7653, 0.5439], ["O", 0.4585, 0.4781, 0.4925], ["O", 0.6554, 0.3338, 0.8759], ["O", 0.4184, 0.1131, 0.8737], ["Al", 0.2901, 0.5841, 0.6031], ["O", 0.3363, 0.6824, 0.8833], ["Al", 0.4909, 0.723, 0.8972], ["Al", 0.3976, 0.8816, 0.5188], ["O", 0.2875, 0.9836, 0.544], ["Al", 0.2595, 0.9918, 0.6977], ["Er", 0.914, 0.3594, 0.547], ["O", 0.0728, 0.0672, 0.5699], ["Al", 0.0295, 0.2476, 0.9148], ["O", 0.1671, 0.8573, 0.7143], ["O", 0.524, 0.7754, 0.6445], ["O", 0.8787, 0.3756, 0.9864], ["O", 0.3974, 0.5559, 0.8044], ["O", 0.2162, 0.5746, 0.5516], ["O", 0.1022, 0.6079, 0.6803], ["O", 0.3542, 0.7168, 0.7261], ["O", 0.0211, 0.1839, 0.7474], ["O", 0.048, 0.211, 0.9689], ["O", 0.6103, 0.4165, 0.7079], ["Al", 0.5069, 0.474, 0.6352], ["O", 0.4975, 0.9929, 0.7966], ["Al", 0.2112, 0.1366, 0.5412], ["Er", 0.3163, 0.3869, 0.5368], ["Er", 0.153, 0.2391, 0.6278], ["O", 0.1946, 0.0555, 0.6518], ["Al", 0.3197, 0.3249, 0.9281], ["O", 0.3123, 0.8186, 0.4759], ["Al", 0.7639, 0.4815, 0.7037], ["O", 0.5035, 0.3087, 0.6411], ["Er", 0.7532, 0.8041, 0.7501], ["O", 0.9837, 0.5422, 0.5913], ["O", 0.866, 0.3973, 0.7366], ["Er", 0.4899, 0.5689, 0.7426], ["Al", 0.8058, 0.0517, 0.8982], ["O", 0.4267, 0.2607, 0.962], ["O", 0.5424, 0.2418, 0.5515], ["O", 0.0754, 0.9575, 0.7954], ["O", 0.1186, 0.1078, 0.4597], ["O", 0.9215, 0.952, 0.8718], ["Al", 0.8604, 0.872, 0.653], ["O", 0.0189, 0.8375, 0.6349], ["O", 0.2081, 0.4545, 0.6287], ["Al", 0.6768, 0.491, 0.8925], ["Al", 0.8995, 0.8427, 0.518], ["O", 0.6224, 0.617, 0.4623], ["Al", 0.1326, 0.096, 0.7766], ["O", 0.5376, 0.1461, 0.7203], ["O", 0.8589, 0.5073, 0.6579], ["O", 0.6412, 0.1252, 0.4556], ["Al", 0.5137, 0.2659, 0.8577], ["O", 0.8137, 0.9816, 0.7792], ["O", 0.2742, 0.736, 0.625], ["Al", 0.4453, 0.1257, 0.7664], ["Al", 0.2392, 0.5118, 0.787], ["O", 0.6384, 0.5644, 0.6254], ["Al", 0.2378, 0.7919, 0.8581], ["Al", 0.2548, 0.0992, 0.8718], ["Al", 0.3822, 0.5264, 0.8606], ["O", 0.3006, 0.4631, 0.7364], ["O", 0.9532, 0.9321, 0.4754], ["O", 0.8189, 0.187, 0.5778], ["Al", 0.2291, 0.496, 0.687], ["O", 0.307, 0.8257, 0.8065], ["O", 0.1259, 0.6323, 0.9851], ["Al", 0.0196, 0.4754, 0.6466], ["O", 0.3983, 0.9237, 0.6817], ["Al", 0.8296, 0.3229, 0.8615], ["Al", 0.9156, 0.0504, 0.5797], ["Al", 0.8424, 0.2003, 0.6364], ["Al", 0.0184, 0.3466, 0.7399], ["Al", 0.2298, 0.7697, 0.7586], ["O", 0.0848, 0.7425, 0.8671], ["O", 0.147, 0.6481, 0.7818], ["O", 0.781, 0.7511, 0.4967], ["O", 0.0913, 0.4091, 0.7864], ["Er", 0.8069, 0.1691, 0.755], ["O", 0.2007, 0.2228, 0.9057], ["O", 0.1979, 0.9445, 0.8846], ["O", 0.5457, 0.58, 0.8791], ["O", 0.4833, 0.2429, 0.8028], ["O", 0.0002, 0.5099, 0.5013], ["O", 0.5088, 0.9848, 0.4955], ["Er", 0.9821, 0.5991, 0.8296], ["O", 0.7463, 0.2255, 0.6794], ["O", 0.6973, 0.8889, 0.678], ["Al", 0.1359, 0.3356, 0.8367], ["O", 0.7671, 0.5058, 0.5571], ["O", 0.2551, 0.4512, 0.9532], ["Er", 0.6684, 0.1117, 0.5317], ["O", 0.1, 0.3776, 0.6911], ["O", 0.6946, 0.6349, 0.7087], ["O", 0.29, 0.2194, 0.4947], ["O", 0.5708, 0.7417, 0.7749], ["O", 0.123, 0.2916, 0.5505], ["O", 0.1424, 0.6402, 0.4575], ["O", 0.7885, 0.991, 0.951], ["O", 0.8861, 0.7562, 0.805], ["O", 0.3659, 0.8868, 0.9906], ["Al", 0.6657, 0.7088, 0.6562], ["O", 0.0257, 0.7678, 0.5431], ["Er", 0.5793, 0.6016, 0.5416], ["Al", 0.5338, 0.0095, 0.8544], ["O", 0.2813, 0.0818, 0.7472], ["O", 0.7985, 0.2603, 0.4927], ["Al", 0.0606, 0.6105, 0.5449], ["O", 0.0096, 0.824, 0.9512], ["O", 0.0128, 0.3566, 0.8725], ["O", 0.4289, 0.5037, 0.5843], ["O", 0.4093, 0.3726, 0.8828], ["O", 0.8832, 0.0378, 0.6371], ["O", 0.8307, 0.2535, 0.8119], ["Al", 0.9289, 0.9149, 0.8124], ["Al", 0.3798, 0.7522, 0.6697], ["O", 0.9625, 0.309, 0.6259], ["O", 0.3162, 0.2098, 0.5845], ["O", 0.1832, 0.1779, 0.8251], ["Al", 0.0556, 0.7641, 0.6846], ["O", 0.8199, 0.4959, 0.8633], ["O", 0.6699, 0.0658, 0.8703], ["Al", 0.8142, 0.5759, 0.6064], ["Al", 0.0422, 0.872, 0.8987], ["Al", 0.4707, 0.8326, 0.8028], ["O", 0.3942, 0.5612, 0.6659], ["O", 0.5093, 0.8482, 0.861], ["O", 0.2245, 0.4698, 0.8457]]}, "structure_after_r2scan": {"lattice_angstrom": [[10.88, 0.0, 0.0], [0.0, 10.88, 0.0], [0.0, 0.0, 30.615]], "sites_fractional": [["Si", 0.0172, 0.0058, 0.4368], ["Si", 0.2283, 0.2023, 0.4462], ["Si", 0.0338, 0.5297, 0.4481], ["Si", 0.2402, 0.7393, 0.4398], ["Si", 0.5331, 0.0171, 0.4446], ["Si", 0.7467, 0.2307, 0.4437], ["Si", 0.5095, 0.5131, 0.4451], ["Si", 0.7272, 0.713, 0.4476], ["Si", 0.131, 0.3701, 0.4064], ["Si", 0.3796, 0.1162, 0.4012], ["Si", 0.1289, 0.8706, 0.3947], ["Si", 0.3772, 0.6222, 0.3986], ["Si", 0.6262, 0.3724, 0.4031], ["Si", 0.8793, 0.125, 0.397], ["Si", 0.6308, 0.866, 0.4024], ["Si", 0.8774, 0.6184, 0.403], ["Si", 0.0039, 0.2554, 0.3561], ["Si", 0.254, 0.9992, 0.3538], ["Si", 0.9952, 0.7467, 0.355], ["Si", 0.2494, 0.495, 0.3566], ["Si", 0.4997, 0.25, 0.3567], ["Si", 0.7499, 0.9966, 0.3556], ["Si", 0.5009, 0.7508, 0.3555], ["Si", 0.7505, 0.497, 0.3567], ["Si", 0.125, 0.125, 0.3109], ["Si", 0.375, 0.375, 0.3109], ["Si", 0.125, 0.625, 0.3109], ["Si", 0.375, 0.875, 0.3109], ["Si", 0.625, 0.125, 0.3109], ["Si", 0.875, 0.375, 0.3109], ["Si", 0.625, 0.625, 0.3109], ["Si", 0.875, 0.875, 0.3109], ["Si", 0.0, 0.0, 0.2665], ["Si", 0.25, 0.25, 0.2665], ["Si", 0.0, 0.5, 0.2665], ["Si", 0.25, 0.75, 0.2665], ["Si", 0.5, 0.0, 0.2665], ["Si", 0.75, 0.25, 0.2665], ["Si", 0.5, 0.5, 0.2665], ["Si", 0.75, 0.75, 0.2665], ["Si", 0.125, 0.375, 0.2221], ["Si", 0.375, 0.125, 0.2221], ["Si", 0.125, 0.875, 0.2221], ["Si", 0.375, 0.625, 0.2221], ["Si", 0.625, 0.375, 0.2221], ["Si", 0.875, 0.125, 0.2221], ["Si", 0.625, 0.875, 0.2221], ["Si", 0.875, 0.625, 0.2221], ["Si", 0.0, 0.25, 0.1777], ["Si", 0.25, 0.0, 0.1777], ["Si", 0.0, 0.75, 0.1777], ["Si", 0.25, 0.5, 0.1777], ["Si", 0.5, 0.25, 0.1777], ["Si", 0.75, 0.0, 0.1777], ["Si", 0.5, 0.75, 0.1777], ["Si", 0.75, 0.5, 0.1777], ["Si", 0.125, 0.125, 0.1333], ["Si", 0.375, 0.375, 0.1333], ["Si", 0.125, 0.625, 0.1333], ["Si", 0.375, 0.875, 0.1333], ["Si", 0.625, 0.125, 0.1333], ["Si", 0.875, 0.375, 0.1333], ["Si", 0.625, 0.625, 0.1333], ["Si", 0.875, 0.875, 0.1333], ["Si", 0.9942, 0.0044, 0.0892], ["Si", 0.2442, 0.257, 0.09], ["Si", 0.9923, 0.5108, 0.0882], ["Si", 0.2529, 0.7473, 0.0884], ["Si", 0.5037, 0.996, 0.0898], ["Si", 0.744, 0.2541, 0.0892], ["Si", 0.4979, 0.5024, 0.0863], ["Si", 0.7496, 0.7514, 0.0855], ["Si", 0.1204, 0.386, 0.0468], ["Si", 0.3794, 0.1349, 0.05], ["Si", 0.1143, 0.8716, 0.0469], ["Si", 0.3726, 0.6255, 0.0394], ["Si", 0.6237, 0.378, 0.0413], ["Si", 0.8652, 0.1267, 0.0456], ["Si", 0.6264, 0.8798, 0.0407], ["Si", 0.8722, 0.6322, 0.0365], ["Si", 0.9743, 0.2753, 0.008], ["Si", 0.2797, 0.973, 0.0198], ["Si", 0.0275, 0.7411, 0.9937], ["Si", 0.2196, 0.52, 0.9974], ["Si", 0.5154, 0.2271, 0.0009], ["Si", 0.7289, 0.0288, 0.9962], ["Si", 0.476, 0.7801, 0.998], ["Si", 0.7677, 0.4772, 0.9937], ["O", 0.6193, 0.1285, 0.9855], ["Al", 0.4701, 0.1923, 0.5974], ["O", 0.8791, 0.1946, 0.8995], ["Er", 0.1518, 0.8642, 0.5808], ["O", 0.8225, 0.9534, 0.5492], ["O", 0.79, 0.7395, 0.6195], ["Al", 0.5411, 0.9422, 0.654], ["Al", 0.5853, 0.2661, 0.6868], ["O", 0.9056, 0.8072, 0.7013], ["O", 0.5217, 0.7479, 0.9497], ["O", 0.7113, 0.5148, 0.9472], ["O", 0.5459, 0.058, 0.6147], ["O", 0.4782, 0.7568, 0.543], ["O", 0.4501, 0.4744, 0.4921], ["O", 0.6577, 0.336, 0.8761], ["O", 0.4145, 0.1127, 0.8731], ["Al", 0.288, 0.5821, 0.6031], ["O", 0.334, 0.6821, 0.881], ["Al", 0.4881, 0.7226, 0.896], ["Al", 0.3987, 0.8773, 0.519], ["O", 0.288, 0.9783, 0.5449], ["Al", 0.2549, 0.0037, 0.698], ["Er", 0.908, 0.3569, 0.5469], ["O", 0.0731, 0.0551, 0.5689], ["Al", 0.0296, 0.246, 0.9143], ["O", 0.1637, 0.8644, 0.7124], ["O", 0.5156, 0.779, 0.6433], ["O", 0.8775, 0.3746, 0.9857], ["O", 0.3961, 0.5607, 0.8018], ["O", 0.2107, 0.5713, 0.5513], ["O", 0.0954, 0.6169, 0.6777], ["O", 0.3481, 0.7223, 0.7231], ["O", 0.0129, 0.1916, 0.7482], ["O", 0.0461, 0.2104, 0.9683], ["O", 0.598, 0.4252, 0.7018], ["Al", 0.5027, 0.4734, 0.6357], ["O", 0.4948, 0.9947, 0.7961], ["Al", 0.2097, 0.1315, 0.5429], ["Er", 0.3085, 0.3842, 0.5366], ["Er", 0.148, 0.2514, 0.6266], ["O", 0.1837, 0.0938, 0.6611], ["Al", 0.3209, 0.3248, 0.9273], ["O", 0.3037, 0.814, 0.4784], ["Al", 0.7548, 0.487, 0.7016], ["O", 0.4996, 0.3072, 0.6391], ["Er", 0.7494, 0.808, 0.7466], ["O", 0.9759, 0.5417, 0.5895], ["O", 0.8535, 0.4061, 0.7366], ["Er", 0.4819, 0.5787, 0.7395], ["Al", 0.8027, 0.0509, 0.8975], ["O", 0.4313, 0.2602, 0.96], ["O", 0.5398, 0.2389, 0.5496], ["O", 0.0688, 0.9624, 0.7937], ["O", 0.1163, 0.1054, 0.458], ["O", 0.9146, 0.9483, 0.8699], ["Al", 0.8552, 0.8747, 0.6501], ["O", 0.0177, 0.8458, 0.6311], ["O", 0.1989, 0.4563, 0.6283], ["Al", 0.6787, 0.4943, 0.8913], ["Al", 0.8925, 0.8422, 0.516], ["O", 0.6172, 0.6129, 0.4626], ["Al", 0.1272, 0.1017, 0.7761], ["O", 0.5301, 0.152, 0.72], ["O", 0.8496, 0.51, 0.6558], ["O", 0.6421, 0.1217, 0.4563], ["Al", 0.5161, 0.2665, 0.8582], ["O", 0.8081, 0.9837, 0.7765], ["O", 0.2669, 0.7388, 0.6211], ["Al", 0.4425, 0.1291, 0.767], ["Al", 0.2362, 0.516, 0.7855], ["O", 0.6296, 0.5695, 0.6224], ["Al", 0.2341, 0.7922, 0.8564], ["Al", 0.2512, 0.1009, 0.8708], ["Al", 0.3828, 0.5261, 0.8582], ["O", 0.294, 0.4684, 0.7346], ["O", 0.9504, 0.9314, 0.4745], ["O", 0.8172, 0.186, 0.5766], ["Al", 0.2182, 0.5019, 0.6862], ["O", 0.3041, 0.8266, 0.8049], ["O", 0.1242, 0.6301, 0.9831], ["Al", 0.0101, 0.4797, 0.6456], ["O", 0.3887, 0.932, 0.6781], ["Al", 0.8306, 0.3243, 0.8609], ["Al", 0.9152, 0.0493, 0.5793], ["Al", 0.8375, 0.2013, 0.6357], ["Al", 0.0064, 0.3546, 0.74], ["Al", 0.2252, 0.775, 0.7567], ["O", 0.0801, 0.743, 0.8647], ["O", 0.1437, 0.6525, 0.7803], ["O", 0.7772, 0.7486, 0.4955], ["O", 0.0808, 0.4178, 0.7864], ["Er", 0.8055, 0.1708, 0.7547], ["O", 0.2006, 0.2224, 0.906], ["O", 0.1926, 0.9451, 0.8827], ["O", 0.5455, 0.5808, 0.8774], ["O", 0.4852, 0.2443, 0.8034], ["O", 0.9952, 0.5012, 0.4997], ["O", 0.5094, 0.9803, 0.4957], ["Er", 0.9775, 0.6053, 0.8264], ["O", 0.7417, 0.2285, 0.6793], ["O", 0.6909, 0.8897, 0.6757], ["Al", 0.13, 0.3404, 0.8355], ["O", 0.7603, 0.5014, 0.5557], ["O", 0.2567, 0.4503, 0.953], ["Er", 0.6676, 0.1117, 0.5316], ["O", 0.0857, 0.389, 0.6913], ["O", 0.6879, 0.6401, 0.7063], ["O", 0.2849, 0.2168, 0.4955], ["O", 0.5668, 0.7469, 0.7713], ["O", 0.1158, 0.2883, 0.5509], ["O", 0.1375, 0.6373, 0.4572], ["O", 0.7875, 0.9895, 0.9503], ["O", 0.8813, 0.7576, 0.8008], ["O", 0.3657, 0.8866, 0.9898], ["Al", 0.6587, 0.7137, 0.6537], ["O", 0.0196, 0.7598, 0.5392], ["Er", 0.5703, 0.5907, 0.5414], ["Al", 0.5301, 0.0099, 0.8539], ["O", 0.2797, 0.0837, 0.7498], ["O", 0.7973, 0.2576, 0.493], ["Al", 0.0547, 0.6012, 0.5425], ["O", 0.0089, 0.8218, 0.9499], ["O", 0.0111, 0.3573, 0.8729], ["O", 0.4231, 0.4965, 0.5835], ["O", 0.4098, 0.374, 0.8819], ["O", 0.8766, 0.0395, 0.6362], ["O", 0.8291, 0.2536, 0.8114], ["Al", 0.9229, 0.9166, 0.8101], ["Al", 0.3689, 0.7616, 0.6666], ["O", 0.9553, 0.312, 0.6247], ["O", 0.3119, 0.2114, 0.5839], ["O", 0.177, 0.1826, 0.8249], ["Al", 0.0531, 0.7743, 0.6814], ["O", 0.82, 0.4992, 0.8606], ["O", 0.6652, 0.0685, 0.8703], ["Al", 0.8059, 0.577, 0.6041], ["Al", 0.0373, 0.8714, 0.8972], ["Al", 0.4683, 0.8343, 0.8015], ["O", 0.3841, 0.5643, 0.6627], ["O", 0.5074, 0.848, 0.8597], ["O", 0.2263, 0.4687, 0.8432]]}, "definitions": "The barrier for holes is the channel's valence edge less the insulator's, and that for electrons is the insulator's conduction edge less the channel's. By our own rule, the glass's valence edge passes over one filled level for every 20 anions, which in oxides usually puts it 0.2 to 0.7 eV under the highest, and with nitrogen can put it further. Its conduction edge passes over up to as many empty levels that are spread over fewer than ten atoms.", "run_times": ["r²SCAN and HSE06 on the channel's crystal in our DFT code (8 atoms): 26 s on 16 vCPUs (Intel Xeon).", "melt, quench and vibrations of the glass with PET-MAD, 6 runs (115 atoms): 2,138 to 3,420 s each on 4 vCPUs (AMD EPYC).", "r²SCAN relaxation of the glass in our DFT code, 6 runs (115 atoms): 118 to 234 s each on 16 vCPUs (AMD EPYC, Intel Xeon).", "levels of the glass in our DFT code, once with HSE06 and twice with dielectric-dependent PBE0, 6 runs (115 atoms): 159 to 412 s each on 16 vCPUs (AMD EPYC, Intel Xeon).", "melt and quench of the insulator on the channel with PET-MAD, 10 runs (229 atoms): 986 to 1,434 s each on 16 vCPUs (AMD EPYC).", "r²SCAN relaxation of the stack in our DFT code, 10 runs (229 atoms): 98 to 187 s each on 16 vCPUs (AMD EPYC, Intel Xeon)."]}